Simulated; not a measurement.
{"formula": "Mg3Pd6Pt", "space_group": "P2_1/m", "property": "orbital make-up of the electronic states", "method": {"name": "r²SCAN, with Löwdin's projections of the states", "program": "our DFT code", "known_error": "In our tests on 61 crystals, our DFT code and VASP agreed within 0.05 eV on a centre and 1 point on a share nine times in ten, but another choice of orbitals often changes a share by 10 to 60% of itself, and typically moves a centre by 0.1 eV, or by 0.3 for an early metal's d and 0.7 for a metal's p."}, "notes": ["Our DFT code projects the states on free atoms' orbitals, made orthogonal by Löwdin's method, and our own script averages over energy, so counts and shares are approximate.", "A shell's centre is the mean energy of the middle 80% of its filled states, over all its element's atoms, and its marks are the means around their 10% and 90% points. Its count includes its share of the bonds, so a formally empty shell has one too.", "Energies are from the Fermi level, and states are counted down to −12 eV. A shell may have gaps between its marks, so its centre is a mean and needn't be a level. Weight in a distant band can pull a mark far out, and the centre too.", "Densities of states are of both spins, and are converged to about 5%, except beside narrow peaks and in dips. Those at the Fermi level are averaged over about 0.1 eV, so beside a steep edge they take in its tail.", "The rest of the states lies in shells that aren't named, such as most elements' outer s, or in no orbital, as between the atoms. Most metals' empty p shells aren't projected on, so their neighbours' counts and shares take in part of that weight.", "These states are calculated without spin–orbit coupling, which would split Pt 5d."], "structure": {"cell": {"a": 7.433, "b": 4.547, "c": 9.767, "beta": 110.9}, "sites": [["Mg", "2e", 0.0751, 0.25, 0.2277], ["Mg", "2e", 0.3012, 0.25, 0.0216], ["Mg", "2e", 0.681, 0.25, 0.6161], ["Pd", "2e", 0.0988, 0.25, 0.7294], ["Pd", "2e", 0.2963, 0.25, 0.5351], ["Pd", "2e", 0.4813, 0.25, 0.323], ["Pd", "2e", 0.503, 0.25, 0.8346], ["Pd", "2e", 0.6955, 0.25, 0.1353], ["Pd", "2e", 0.8938, 0.25, 0.924], ["Pt", "2e", 0.9007, 0.25, 0.4348]], "relaxed_in": "r²SCAN", "starting_structure": "a calculated one from the Alexandria database"}, "values": {"filled_shells": {"Pd 4d": {"electrons_per_atom": 9.5, "centre_eV": -2.63, "lower_mark_eV": -4.4, "upper_mark_eV": -0.9}, "Pt 5d": {"electrons_per_atom": 9.1, "centre_eV": -2.87, "lower_mark_eV": -5.0, "upper_mark_eV": -0.5}}, "states_at_the_fermi_level_per_eV_per_atom": 0.5, "mean_states_per_eV_per_atom_in_ranges_from_the_fermi_level": {"−1.5 to 0 eV": 1.18, "−0.3 to 0 eV": 0.71, "0 to 0.3 eV": 0.39, "0 to 1.5 eV": 0.31}, "shares_at_the_fermi_level_percent": {"Pd 4d": 52, "Pt 5d": 18, "the rest": 29}, "states_at_the_fermi_level_per_eV_per_atom_of_its_element": {"Pd 4d": 0.44, "Pt 5d": 0.92}}, "ground_state": {"method": "r²SCAN", "program": "our DFT code", "energy_above_hull_meV_per_atom": 52, "magnetic_order": "none"}, "notes_on_the_results": {"notes": ["Within 1.5 eV of the Fermi level the density of states, per eV and atom and averaged over about 0.1 eV, is highest (1.85) at −1.35 eV. Within 1.5 eV of the Fermi level it is lowest (0.28) at +0.85 eV."]}, "run_times": {"this_property": ["Our DFT code, r²SCAN single point with density of states (20 atoms, 160 k-points, 1,200-point k-mesh for the density of states): 3.8 min on 16 vCPUs (Intel Xeon)."]}}